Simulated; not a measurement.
{"formula": "NdCr4Al8", "space_group": "I4/mmm", "property": "magnetic moments under pressure", "method": {"name": "r²SCAN, from cells of slightly less and more volume with the shape and atoms relaxed, at 0 K", "program": "our DFT code", "known_error": "In our tests of r²SCAN on three strongly magnetic metals, the net moment's fall with pressure was within 12% of the measured one in two of them, but three times too small in YFe₂, and in 29 crystals whose d ln m/d ln V was 1 or more, another meta-GGA found no magnetic order in half, and typically differed by a factor of two in the rest; none of those tests used our PAW files with 4f in the core."}, "notes": ["The remaining notes are on the crystal's structure and ground state.", "Nd is calculated as trivalent, with its 4f electrons held in the core, so their moment and levels are left out. Its PAW file is pslibrary's, regenerated with an added f projector that was set by agreement with VASP.", "r²SCAN puts the magnetic metals Cr, Fe and Co too low in energy beside many of their compounds, so one that has been made can seem unstable, most of all where that element is among its competing phases.", "r²SCAN can give a metal moments that are too large, or that the real one lacks, and can choose the wrong order."], "structure": {"cell": {"a": 9.092, "c": 5.212}, "sites": [["Nd", "2a", 0, 0, 0], ["Cr", "8f", 0.25, 0.25, 0.25], ["Al", "8i", 0.3505, 0, 0], ["Al", "8j", 0.2724, 0.5, 0]], "relaxed_in": "r²SCAN", "starting_structure": "a calculated one from the Materials Project"}, "values": {"log_moment_slope_with_log_volume": 0.92, "hydrostatic_bulk_modulus_GPa": 95.0}, "ground_state": {"method": "r²SCAN", "program": "our DFT code", "energy_above_hull_meV_per_atom": 4, "magnetic_order_without_4f_moments": "antiferromagnetic"}, "notes_on_the_results": {"notes": ["With 2% less and more volume (steps of 0.02 in ln V), and the shape and atoms relaxed, in the same magnetic order, the pressure changes by +1.98 and −1.82 GPa, which is a bulk modulus of 95.0 GPa. Each 1% of volume changes a by 0.31% and c by 0.38%.", "The integral of the spin density's size, which is 1.17 μB per atom, changes by −1.87% when squeezed and by +1.79% when stretched, so d ln m/d ln V is 0.92."]}, "run_times": {"this_property": ["Our DFT code, r²SCAN relaxation in a fixed cell, 5 runs (26 atoms, 250 k-points, spin-polarised): from 32 s (1 step) to 74 s (3 steps) on 16 vCPUs (AMD EPYC), summing to 3.8 min."]}}